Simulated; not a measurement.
{"formula": "K3Ba2NpO6", "space_group": "C2/m", "property": "relaxed structure and formation energy", "method": {"name": "r²SCAN", "program": "dft", "known_error": "On compounds of Pa to Cm in our tests, with or without rVV10, it missed over 50 measured formation enthalpies by 0.07 to 0.08 eV per atom and 147 volumes by 2.2% on average."}, "notes": ["A learned potential took the relaxation's first steps, and DFT finished it. No distortion of lower symmetry was looked for, except any that an order of spins or orbitals brings, so the crystal may be unstable against one.", "The values with spin–orbit coupling rest on a further run, with no atom moved and the spins started along c. All the others leave it out. With Pa to Cm we haven't tested the coupling's effect on the formation energy against measurement, and it can differ much between functionals and between programs.", "The hull is built from a list of measured and predicted phases of these elements, in the same method. Most of those were relaxed by a learned potential and then loosely by DFT, which in a few left the potential's cell as it was.", "In our tests the cohesive energies of Th to Cm missed by up to 1 eV per atom.", "A label such as K1 counts that element's sites, in the structure's order.", "The formation energy is relative to bcc K, bcc Ba, α-Np and O₂ molecules.", "Our list of phases has no other structure of this formula, so none was compared.", "A partly filled 5f shell has several states in r²SCAN, and a calculation can end in one that is up to 0.1 eV per atom above the lowest, with another gap and another ranking of the magnetic orders.", "The moments on neptunium are the spins alone, without the orbital moment, which opposes the spin and is usually as large or larger. The real moments on neptunium, and their order, may be quite different, or they may vanish.", "Neptunium has no stable isotope, so this crystal is radioactive.", "With spin–orbit coupling a gap in r²SCAN is usually too narrow, so it needn't be nearer the real one than the gap without.", "r²SCAN can choose the wrong magnetic order, or give one to a crystal that really has none."], "caution": "Some of these results are doubtful; see the notes after them.", "structure": {"cell": {"a": 6.575, "b": 11.383, "c": 6.537, "beta": 109.59}, "sites": [["K", "2a", 0, 0, 0], ["K", "4g", 0, 0.3421, 0], ["Ba", "4h", 0, 0.1673, 0.5], ["Np", "2d", 0, 0.5, 0.5], ["O", "4i", 0.2869, 0, 0.692], ["O", "8j", 0.2048, 0.3629, 0.6981]], "relaxed_in": "r²SCAN", "before_relaxation": {"source": "a calculated one from the Alexandria database", "space_group": "C2/m", "cell": {"a": 6.614, "b": 11.513, "c": 6.655, "beta": 109.46}, "sites": [["K", "2a", 0, 0, 0], ["K", "4g", 0, 0.3448, 0], ["Ba", "4h", 0, 0.1676, 0.5], ["Np", "2d", 0, 0.5, 0.5], ["O", "4i", 0.2885, 0, 0.6913], ["O", "8j", 0.2018, 0.3634, 0.6967]]}}, "values": {"formation_energy_eV_per_atom": -2.597, "energy_above_hull_meV_per_atom": 0, "cohesive_energy_eV_per_atom": 4.93, "band_gap_eV": 1.13, "gap_is_direct": false, "least_direct_gap_eV": 1.21, "density_g_per_cm3": 5.22, "volume_Å3_per_atom": 19.21, "magnetic_order": "ferromagnetic", "kind_of_order_is_decided_in_this_method": false, "net_moment_μB_per_formula_unit": 2.0, "formation_energy_with_spin_orbit_eV_per_atom": -2.611, "band_gap_with_spin_orbit_eV": 0.97, "dimensions_of_bonding": 3, "is_polar": false, "nearest_neighbours_Å": {"Np–O": 2.17, "Ba–O": 2.68, "K–O": 2.71}, "neighbours": {"K1": "6 O (4 at 2.74 and 2 at 3.19 Å) [KO₆ octahedron, uneven bonds, angles 69 to 111°]", "K2": "6 O (2 at 2.71, 2 at 2.75 and 2 at 3.25 Å) [KO₆ octahedron, uneven bonds, angles 70 to 103°]", "Ba": "6 O (2 at 2.68, 2 at 2.69 and 2 at 2.70 Å)", "Np": "6 O (2 at 2.17 and 4 at 2.18 Å) [NpO₆ octahedron]", "O1": "1 Np at 2.17 Å, 2 Ba at 2.68 Å and 3 K (2 at 2.71 and 1 at 3.19 Å)", "O2": "1 Np at 2.18 Å, 2 Ba at 2.69 and 2.70 Å and 3 K (1 at 2.74, 1 at 2.75 and 1 at 3.25 Å)"}, "shortest_distances_of_other_pairs_Å": {"K–K": 3.6, "K–Np": 3.73, "K–Ba": 3.78, "Ba–Np": 3.79, "Ba–Ba": 3.79}, "lowest_mixture_of_other_formulas": [{"formula": "K3NpO4", "space_group": "P2/c", "share_of_atoms": 0.667, "formation_energy_eV_per_atom": -2.47, "structure_is_from": "Alexandria"}, {"formula": "BaO", "space_group": "Fm-3m", "share_of_atoms": 0.333, "formation_energy_eV_per_atom": -2.759, "structure_is_from": "the Materials Project"}], "energy_above_that_mixture_meV_per_atom": -30}, "notes_on_the_results": {"notes": ["The lowest orders that were compared lie within 1 meV per magnetic atom of each other, so in this method the crystal would order only below about 10 K, if at all, unless other pairs of spins couple more strongly.", "Through its 6 O, Ba shares edges with 3 Ba and 3 Np. Through its 6 O, Np shares edges with 6 Ba. That count leaves out K.", "The relaxed crystal is itself among the listed phases, one from Alexandria.", "The magnetic order is undecided, since the lowest states are too close to rank with confidence.", "The band gap is indirect, from a point near k = (0.57, 0, −0.45) to a point near k = (0, 0.76, 0). Both edges of the gap belong to the majority spin. The least direct gap within one spin lies at the zone-boundary point k = (0, 1, 0). r²SCAN puts the filled 5f levels of neptunium too high and the empty ones too low, so the real gap may be much wider than r²SCAN's, as it was by 1.5 to 2 eV in our tests of three dioxides. Here k is in the reciprocal axes of the conventional cell."]}, "run_times": {"relaxation_and_ground_state": ["The learned potential PET-OMat, first guess at the structure, which DFT may not use (12 atoms): 8 s on 4 vCPUs (AMD EPYC).", "r²SCAN single point, 8 runs: from 15 s (12 atoms, 36 k-points, light settings) to 98 s (24 atoms, 20 k-points, spin-polarised, light settings) on 4 vCPUs, summing to 5.2 min.", "r²SCAN single point, 11 runs (spin-polarised): from 12 s (24 atoms, 18 k-points, light settings) to 58 s (24 atoms, 96 k-points) on 16 vCPUs, summing to 6.8 min.", "r²SCAN relaxation (12 atoms, 36 k-points, spin-polarised, 7 steps): 37 s on 16 vCPUs (AMD EPYC).", "r²SCAN single point with band energies, 2 runs (12 atoms, 192 k-points, spin-polarised): 29 s (bands at 119 k-points) and 41 s (bands at 21 k-points) on 16 vCPUs.", "r²SCAN single point with band energies (12 atoms, 3×3×3 k-mesh, bands at 15 k-points, spin-polarised): 68 s on 4 vCPUs (Intel Xeon).", "r²SCAN+SOC single point with band energies, 2 runs (12 atoms, 3×3×3 k-mesh): 37 s (bands at 15 k-points) and 2.1 min (with a search for the band edges over many further k-points) on 16 vCPUs (AMD EPYC).", "Together these used 3.4 vCPU-hours."]}}